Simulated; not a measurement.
{"formula": "BaScV2O8", "space_group": "P-3m1", "property": "magnetic ordering temperature, exchange couplings and magnons", "method": {"name": "r²SCAN linear response, with a classical Monte Carlo", "program": "The DFT code and UppASD 6.0.2"}, "notes": ["These values belong to the calculated collinear order, which may well not be the real one, and another order would have others.", "The spins are turned slightly, with all the electrons free to relax, and the energy is mapped on E = −Σ J e·e over pairs of unit vectors, so a positive J favours parallel spins.", "The Curie–Weiss temperature is much rougher than an ordering temperature, and can have the wrong sign where couplings compete.", "A coupling's neighbours are the number of such pairs that an atom of its first site has, on average.", "An element's sites are numbered as they come in the structure.", "The remaining notes are on the crystal's structure and ground state.", "r²SCAN can give a metal moments that are too large, or that the real one lacks, and can choose the wrong order."], "caution": "Some of these results are doubtful; see the notes after them.", "values": {"curie_temperature_K": 77, "mean_field_temperature_K": 121, "curie_weiss_temperature_K": 120, "model_keeps_the_order": true, "magnon_bandwidth_meV": 660, "spin_wave_stiffness_meV_Å2": 617, "exchange_stiffness_pJ_per_m": 1.2, "mean_spins_with_what_they_induce_μB": {"O1": 0.07, "O2": 0.14}, "chief_couplings": [{"pair": "O1–O2", "distance_Å": 2.74, "neighbours": 3, "J_meV": 1.6}, {"pair": "O1–O2", "distance_Å": 3.73, "neighbours": 6, "J_meV": -0.02}, {"pair": "O1–O2", "distance_Å": 5.45, "neighbours": 3, "J_meV": 0.5}, {"pair": "O2–O2", "distance_Å": 2.76, "neighbours": 2, "J_meV": 3.3}, {"pair": "O2–O2", "distance_Å": 2.83, "neighbours": 2, "J_meV": 8.5}, {"pair": "O2–O2", "distance_Å": 3.1, "neighbours": 2, "J_meV": 1.3}, {"pair": "O2–O2", "distance_Å": 4.2, "neighbours": 2, "J_meV": 0.7}, {"pair": "O2–O2", "distance_Å": 5.59, "neighbours": 4, "J_meV": 0.8}, {"pair": "O2–O2", "distance_Å": 5.59, "neighbours": 2, "J_meV": 0.1}, {"pair": "O1–O1", "distance_Å": 3.24, "neighbours": 3, "J_meV": 0.9}]}, "structure": {"cell": {"a": 5.589, "c": 7.33}, "sites": [["Ba", "1a", 0, 0, 0], ["Sc", "1b", 0, 0, 0.5], ["V", "2d", "1/3", "2/3", 0.2447], ["O", "2d", "1/3", "2/3", 0.0183], ["O", "6i", 0.1647, 0.8353, 0.3183]], "relaxed_in": "r²SCAN", "starting_structure": "a calculated one from the Alexandria database"}, "ground_state": {"method": "r²SCAN", "program": "dft", "energy_above_hull_meV_per_atom": 123, "magnetic_order": "ferromagnetic", "kind_of_order_is_decided_in_this_method": false}, "notes_on_the_results": {"notes": ["No d or f shell in it has a moment of over 0.25 μB, so the model takes the atoms with the largest moments for its spins. Such moments needn't act as rigid spins, so its temperatures may be far off.", "An oxide or a halide without a gap is often a false metal, whose couplings can be far from the real crystal's.", "In this calculation it is a metal.", "All of one atom's couplings add up to: O1 +13.5, O2 +33.4 meV. The model fades them out between 12 and 24 Å, and each sum is of the faded ones, though the chief couplings are given whole.", "In the model this order is stable against every small turn, so no spiral, canting or other order lies lower.", "Moments this small change their size as they turn, which the model leaves out, so the temperatures may be wrong by a factor of two or more.", "The magnons are from linear spin-wave theory without anisotropy. Their stiffness is the geometric mean of three principal values that run from 320 to 850 meV Å². The higher magnons would be broadened by the electrons' spin flips. The model holds these small moments at a fixed size, so its magnons may be far off.", "The response is on a k-mesh of 525 points, with a smearing of 0.1 eV.", "A metal's distant couplings converge slowly. In our test on 142 metals of up to 16 atoms, by the force theorem, a k-mesh 1.5 times as fine, with the couplings faded out by 36 Å, changed the mean-field temperature by a median 1%. It changed those stiffnesses and magnon speeds that we would give as values by a median 3%, and one in ten by over 14%, and it reversed the order's stability against small turns in 9 of the metals.", "The remaining notes are on the crystal's structure and ground state.", "The magnetic order is undecided, since a rougher run with opposed spins, which are slight within the atomic spheres, ended near or below parallel spins and wasn't followed up.", "The ground state's Fermi level lies about 0.4 eV below a gap of about 3.4 eV, with 1 hole between them for every 12 atoms. The crystal's carriers and moments are those of holes in its anions' p bands. A functional without exact exchange spreads such holes too far, and so can a hybrid on the same symmetric structure. A real crystal would probably trap them, on single anions or in bonds between two, and not be a magnetic metal."]}, "run_times": {"this_property": ["r²SCAN single point (12 atoms, 100 k-points, spin-polarised, light settings): 14 s on 4 vCPUs (Intel Xeon).", "r²SCAN single point with exchange couplings (12 atoms, 525 k-points, spin-polarised): 4.0 min on 8 vCPUs (Intel Xeon).", "UppASD, classical Heisenberg Monte Carlo temperature scan with the model's ground state and spin waves (8 spins and 9,270 couplings per cell, supercells of some thousands of spins): 6.4 min on 2 vCPUs (AMD EPYC).", "Together these used 46 vCPU-minutes."]}}